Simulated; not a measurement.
{"formula": "YAlSe3", "space_group": "Ama2", "property": "effective masses", "method": {"name": "r²SCAN+rVV10 without spin–orbit coupling or phonons, as the bare bands' conductivity masses, averaged over each edge's carriers at 300 K", "program": "The DFT code and BoltzTraP2 26.3.1", "known_error": "In our tests against HSE06 with spin–orbit coupling, r²SCAN's mean masses were 8% off for the electrons of 12 semiconductors and 13% off for the holes of nine, which were mostly too light."}, "notes": ["The layers lie in the ac plane.", "A carrier's mass is the harmonic mean over directions.", "The distance to the next band is the least at one k-point, among the states within 0.1 eV of the edge.", "The remaining notes are on the crystal's structure and ground state.", "The gap in r²SCAN+rVV10 is typically 20 to 30% too narrow, by our tests."], "caution": "The crystal's structure or ground state is in some doubt; see the notes after the results.", "values": {"electron_mass_mₑ": 0.63, "electron_masses_by_direction_mₑ": {"along a": 0.26, "along c": 1.4, "along b": 6.3}, "electron_mass_within_layers_mₑ": 0.44, "electron_density_of_states_mass_mₑ": 1.1, "effective_density_of_conduction_states_at_300_K_per_cm3": 3e+19, "conduction_bottom_at": "Γ", "distance_to_the_next_conduction_band_eV": 0.05, "hole_mass_mₑ": 1.5, "hole_masses_by_direction_mₑ": {"along a": 0.9, "along b": 1.8, "along c": 2.5}, "hole_mass_within_layers_mₑ": 1.3, "hole_density_of_states_mass_mₑ": 1.8, "effective_density_of_valence_states_at_300_K_per_cm3": 6.2e+19, "valence_top_at": "Γ", "distance_to_the_next_valence_band_eV": 0.0}, "structure": {"cell": {"a": 4.005, "b": 21.856, "c": 6.589}, "sites": [["Y", "4b", 0.25, 0.1692, 0], ["Al", "4b", 0.25, 0.3805, 0.0677], ["Se", "4b", 0.25, 0.0718, 0.7078], ["Se", "4b", 0.25, 0.2807, 0.2311], ["Se", "4b", 0.25, 0.3914, 0.7138]], "relaxed_in": "r²SCAN+rVV10", "starting_structure": "a calculated one from the Alexandria database"}, "ground_state": {"method": "r²SCAN+rVV10", "program": "dft", "energy_above_hull_meV_per_atom": 35, "magnetic_order": "none"}, "notes_on_the_results": {"notes": ["The remaining notes are on the crystal's structure and ground state.", "Another structure of this formula, one from Alexandria in space group Pm, lies 10 meV per atom below the crystal."]}, "run_times": {"this_property": ["r²SCAN+rVV10 single point with band energies, 6 runs (10 atoms, 36 k-points): from 9 s (bands at 49 k-points) to 23 s (bands at 320 k-points) on 16 vCPUs (AMD EPYC), summing to 1.7 min.", "BoltzTraP2, band interpolation and Boltzmann transport (10 atoms, 6 bands, 541 irreducible k-points): 14 s on 4 vCPUs (AMD EPYC).", "Together these used 29 vCPU-minutes."]}}